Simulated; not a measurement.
{"formula": "GeSb2Te4", "space_group": "R3m", "property": "Seebeck coefficient against doping and temperature", "of": {"carriers": "electrons"}, "method": {"name": "Boltzmann equation at a constant relaxation time, on HSE06's bands with spin–orbit coupling, as our own script fitted them to its levels and r²SCAN's", "program": "The DFT code and BoltzTraP2 26.3.1", "known_error": "In our tests on five undoped semimetals at 300 K, it had the wrong sign in two, and missed the measured coefficients by 8 to 79 μV/K, while it gave another, Fe₂VAl, a false gap of about 1 eV. In later tests with the DFT code on ScAs and WSi₂, whose bands overlap by over 1 eV, it had the right signs, and missed their small coefficients by up to 7 μV/K. Our only test on a doped crystal whose bands overlap by over 0.1 eV in r²SCAN was Cu₃SbSe₄, which is really a semiconductor, and there it missed measured coefficients by up to 370 μV/K."}, "notes": ["BoltzTraP2 interpolated the bands from 334 k-points that symmetry leaves distinct, and misses further points near the edges by about 10 meV.", "Each mass is that of one parabolic band with as many electrons and the same conductivity or Seebeck coefficient. Those are of the electrons alone, and count the undoped crystal's own among them.", "The values without an axis are for grains of all orientations side by side.", "While one sign of carrier conducts, the coefficient depends on how the relaxation time changes with energy, and not on its length. The second set of values has scattering in proportion to the density of states, which in doped crystals missed measurements by more, nearly always falling short, and sometimes had the wrong sign. Among undoped semimetals it had the measured sign in CoSi, NbP, NbAs, TaAs and ScAs, but on r²SCAN's bands not in Fe₂VAl.", "Doping only moves the Fermi level in the static crystal's bands, which is crude at 10²¹ per cm³. Phonon drag and polarons are left out, and whether the crystal can be so doped or so heated isn't calculated.", "The remaining notes are on the crystal's structure and ground state.", "Without spin–orbit coupling, a narrow gap in r²SCAN+rVV10 of a compound of Sb, Te, Hg or Tl can be too wide as well as too narrow.", "With spin–orbit coupling a gap in r²SCAN+rVV10 is usually too narrow, so it needn't be nearer the real one than the gap without."], "caution": "Some of these results are doubtful; see the notes after them.", "structure": {"cell": {"a": 4.223, "c": 42.779}, "sites": [["Ge", "3a", 0, 0, 0], ["Sb", "3a", 0, 0, 0.2422], ["Sb", "3a", 0, 0, 0.4816], ["Te", "3a", 0, 0, 0.1081], ["Te", "3a", 0, 0, 0.3663], ["Te", "3a", 0, 0, 0.6164], ["Te", "3a", 0, 0, 0.8624]], "relaxed_in": "r²SCAN+rVV10", "starting_structure": "a calculated one from the Materials Project"}, "values": {"net_doping_per_cm3": [1e+18, 1e+19, 1e+20, 1e+21], "seebeck_coefficient_microvolt_per_K": {"300 K": [11, -25, -20, -60], "600 K": [16, -6, -64, -92], "900 K": [15, 2, -85, -112]}, "seebeck_coefficient_with_scattering_by_density_of_states_microvolt_per_K": {"300 K": [-5, -29, 21, 11], "600 K": [-22, -26, 11, 33], "900 K": [-16, -17, 1, 51]}, "seebeck_coefficient_by_axis_microvolt_per_K": {"a": {"300 K": [-5, -39, -22, -57], "600 K": [0, -21, -64, -88], "900 K": [0, -12, -88, -108]}, "c": {"300 K": [88, 70, 1, -72], "600 K": [105, 94, -59, -111], "900 K": [99, 89, -57, -131]}}, "conductivity_over_relaxation_time_1e18_per_ohm_m_s": {"300 K": [2.9, 3.0, 8.7, 41], "600 K": [4.5, 4.5, 8.0, 37], "900 K": [6.4, 6.4, 8.0, 33]}, "conductivity_over_relaxation_time_by_axis_1e18_per_ohm_m_s": {"a": {"300 K": [3.5, 3.8, 12, 51], "600 K": [5.8, 5.9, 11, 47], "900 K": [8.3, 8.3, 11, 42]}, "c": {"300 K": [1.5, 1.2, 1.5, 21], "600 K": [2.1, 1.8, 1.6, 17], "900 K": [2.8, 2.7, 2.3, 14]}}, "undoped_seebeck_coefficient_microvolt_per_K": {"300 K": 15, "600 K": 19, "900 K": 16}, "undoped_seebeck_coefficient_with_scattering_by_density_of_states_microvolt_per_K": {"300 K": -2, "600 K": -21, "900 K": -16}, "undoped_seebeck_coefficient_by_axis_microvolt_per_K": {"a": {"300 K": 0, "600 K": 3, "900 K": 2}, "c": {"300 K": 89, "600 K": 106, "900 K": 100}}, "undoped_conductivity_over_relaxation_time_1e18_per_ohm_m_s": {"300 K": 2.9, "600 K": 4.5, "900 K": 6.4}, "undoped_conductivity_over_relaxation_time_by_axis_1e18_per_ohm_m_s": {"a": {"300 K": 3.5, "600 K": 5.8, "900 K": 8.2}, "c": {"300 K": 1.5, "600 K": 2.1, "900 K": 2.8}}, "undoped_carriers_of_each_sign_per_cm3": {"300 K": 8.9e+18, "600 K": 1.9e+19, "900 K": 3.8e+19}, "fermi_level_above_the_conduction_band_bottom_eV": {"300 K": [0.02, 0.04, 0.22, 0.49], "600 K": [0.03, 0.04, 0.19, 0.46], "900 K": [0.03, 0.04, 0.15, 0.43]}, "conductivity_mass_in_electron_masses": {"300 K": [0.21, 0.21, 0.33, 0.69], "600 K": [0.25, 0.25, 0.36, 0.77], "900 K": [0.34, 0.35, 0.44, 0.86]}, "seebeck_mass_in_electron_masses": {"300 K": [0.33, 0.31, 0.15, 2.0], "600 K": [0.27, 0.27, 0.27, 1.6], "900 K": [0.34, 0.34, 0.42, 1.4]}, "highest_power_factor_over_relaxation_time_1e10_W_per_m_K2_s": {"300 K": 15, "600 K": 31, "900 K": 41}, "doping_at_that_power_factor_per_cm3": {"300 K": 9e+20, "600 K": 1e+21, "900 K": 1e+21}, "seebeck_coefficient_at_that_power_factor_microvolt_per_K": {"300 K": -62, "600 K": -92, "900 K": -112}, "with_a_coefficient_of_at_least_100_microvolt_per_K": {"highest_power_factor_over_relaxation_time_1e10_W_per_m_K2_s": {"600 K": 29}, "doping_at_that_power_factor_per_cm3": {"600 K": 7e+20}, "seebeck_coefficient_at_that_power_factor_microvolt_per_K": {"600 K": -101}}, "overlap_of_these_bands_eV": 0.06}, "ground_state": {"method": "r²SCAN+rVV10", "program": "dft", "energy_above_hull_meV_per_atom": 17, "magnetic_order": "none"}, "notes_on_the_results": {"notes": ["The bands are r²SCAN's, corrected by a fit to HSE06's own levels at 56 k-points. Near the edges the fit misses a point that is left out of it by about 10 meV, on average.", "The bands have an overlap of 0.06 eV, against an overlap of 0.14 eV in r²SCAN with spin–orbit coupling. A narrow gap or an overlap can change much with the method, and these results with it. HSE06 was made self-consistent on a thin k-mesh, which can widen a narrow gap by about 0.05 eV.", "Within 0.3 eV of their bottom, the conduction bands have minima at Γ (one valley).", "The undoped crystal's own electrons and holes change the coefficient by 10 μV/K or more up to 10¹⁹ per cm³ at 300 K, up to 10¹⁹ at 600 K and up to 10²⁰ at 900 K, and the second set's often at heavier doping and lower temperature too. Those values, of which some even have their sign reversed, hang on the overlap, and on giving electrons and holes the same relaxation time.", "The undoped values hang on the overlap, and the coefficient above all on the assumption that electrons and holes have the same relaxation time. At 300, 600 and 900 K the two sets disagree even in its sign, so the bands alone don't settle it.", "The highest power factor is sought among the dopings of 10¹⁷ to 10²¹ per cm³ that give the coefficient the carriers' own sign, and leave the Fermi level within 0.5 eV of the overlap. At 600 and 900 K it is still rising at one of those limits. At 300 and 600 K its coefficient is under 100 μV/K in size, so the carriers' own conduction of heat would leave a poor thermoelectric.", "The remaining notes are on the crystal's structure and ground state.", "The crystal's relaxation moved far from the starting structure.", "Another structure of this formula, one from Alexandria in space group R-3m, lies 9 meV per atom below the crystal."]}, "run_times": {"this_property": ["r²SCAN single point, 2 runs (7 atoms): 5 s (49 k-points) and 11 s (196 k-points) on 4 vCPUs (AMD EPYC).", "r²SCAN single point with band energies, 6 runs (7 atoms, 121 k-points): from 10 s (bands at 15 k-points) to 18 s (bands at 88 k-points) on 4 vCPUs (AMD EPYC), summing to 75 s.", "r²SCAN+SOC single point with band energies, 7 runs (7 atoms, 100 k-points): from 15 s (bands at 13 k-points) to 42 s (bands at 125 k-points) on 16 vCPUs, summing to 3.5 min.", "r²SCAN+SOC single point with band energies, 2 runs (7 atoms, 100 k-points, bands at 4 k-points): 17 to 25 s each on 4 vCPUs (AMD EPYC).", "Gaussian-process model of a hybrid's correction to the bands, 4 runs: 2 to 4 s each on 4 vCPUs (Intel Xeon), summing to 12 s.", "HSE06+SOC single point with band energies, 3 runs (7 atoms, 16 k-points, light settings): from 2.5 min (bands at 16 k-points) to 3.0 min (bands at 20 k-points) on 16 vCPUs (AMD EPYC), summing to 8.4 min.", "BoltzTraP2, band interpolation and Boltzmann transport (7 atoms, 14 bands, 334 irreducible k-points): 13 s on 4 vCPUs (Intel Xeon).", "BoltzTraP2, band interpolation and search for valleys (7 atoms, 14 bands, 334 irreducible k-points): 11 s on 4 vCPUs (Intel Xeon).", "Together these used 3.4 vCPU-hours."]}}